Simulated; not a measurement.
{"formula": "PtSe4", "space_group": "P2_1/c", "property": "Seebeck coefficient against doping and temperature", "of": {"carriers": "electrons"}, "method": {"name": "Boltzmann equation at a constant relaxation time, on r²SCAN's bands with spin–orbit coupling and without rVV10", "program": "The DFT code and BoltzTraP2 26.3.1", "known_error": "In our tests on six undoped semimetals at 300 K, it had the wrong sign in four, and missed the measured coefficients by 9 to 177 μV/K. In later tests with the DFT code on ScAs and WSi₂, whose bands overlap by over 1 eV, it had the right signs, and missed their small coefficients by up to 7 μV/K. Our only test on a doped crystal whose bands overlap by over 0.1 eV in r²SCAN was Cu₃SbSe₄, which is really a semiconductor, and there it missed measured coefficients by up to 340 μV/K."}, "notes": ["BoltzTraP2 interpolated the bands from 836 k-points that symmetry leaves distinct, and misses further points near the edges by about 2 meV.", "Each mass is that of one parabolic band with as many electrons and the same conductivity or Seebeck coefficient. Those are of the electrons alone, and count the undoped crystal's own among them.", "The values without an axis are for grains of all orientations side by side. In so low a symmetry the axes are the conductivity's principal ones, which are found anew at each doping and temperature.", "While one sign of carrier conducts, the coefficient depends on how the relaxation time changes with energy, and not on its length. The second set of values has scattering in proportion to the density of states, which in doped crystals missed measurements by more, nearly always falling short, and sometimes had the wrong sign. Among undoped semimetals it had the measured sign in CoSi, NbP, NbAs, TaAs and ScAs, but on r²SCAN's bands not in Fe₂VAl.", "Doping only moves the Fermi level in the static crystal's bands, which is crude at 10²¹ per cm³. Phonon drag and polarons are left out, and whether the crystal can be so doped or so heated isn't calculated."], "caution": "Some of these results are doubtful; see the notes after them.", "structure": {"cell": {"a": 6.639, "b": 4.978, "c": 6.886, "beta": 91.82}, "sites": [["Pt", "2a", 0, 0, 0], ["Se", "4e", 0.2007, 0.1945, 0.2816], ["Se", "4e", 0.2866, 0.6763, 0.9822]], "relaxed_in": "r²SCAN+rVV10", "starting_structure": "a calculated one from the Alexandria database"}, "values": {"net_doping_per_cm3": [1e+18, 1e+19, 1e+20, 1e+21], "seebeck_coefficient_microvolt_per_K": {"300 K": [-11, -11, -13, -22], "600 K": [-15, -15, -18, -32], "900 K": [-13, -13, -16, -33]}, "seebeck_coefficient_with_scattering_by_density_of_states_microvolt_per_K": {"300 K": [16, 16, 16, 14], "600 K": [23, 23, 24, 23], "900 K": [24, 24, 24, 26]}, "seebeck_coefficient_by_axis_microvolt_per_K": {"best conducting": {"300 K": [-10, -10, -14, -27], "600 K": [-12, -13, -17, -39], "900 K": [-11, -11, -15, -42]}, "second": {"300 K": [0, 0, -2, -13], "600 K": [5, 5, 2, -13], "900 K": [19, 19, 16, -4]}, "third": {"300 K": [-26, -26, -26, -26], "600 K": [-49, -49, -48, -43], "900 K": [-65, -65, -64, -55]}}, "conductivity_over_relaxation_time_1e18_per_ohm_m_s": {"300 K": [43, 43, 44, 54], "600 K": [46, 46, 46, 54], "900 K": [50, 50, 50, 56]}, "conductivity_over_relaxation_time_by_axis_1e18_per_ohm_m_s": {"best conducting": {"300 K": [50, 50, 51, 66], "600 K": [54, 54, 55, 66], "900 K": [60, 60, 60, 67]}, "second": {"300 K": [47, 47, 47, 51], "600 K": [50, 50, 50, 52], "900 K": [54, 54, 54, 54]}, "third": {"300 K": [33, 33, 34, 46], "600 K": [34, 34, 35, 46], "900 K": [35, 35, 36, 46]}}, "undoped_seebeck_coefficient_microvolt_per_K": {"300 K": -11, "600 K": -15, "900 K": -13}, "undoped_seebeck_coefficient_with_scattering_by_density_of_states_microvolt_per_K": {"300 K": 16, "600 K": 23, "900 K": 24}, "undoped_seebeck_coefficient_by_axis_microvolt_per_K": {"best conducting": {"300 K": -10, "600 K": -12, "900 K": -11}, "second": {"300 K": 0, "600 K": 5, "900 K": 19}, "third": {"300 K": -26, "600 K": -49, "900 K": -65}}, "undoped_conductivity_over_relaxation_time_1e18_per_ohm_m_s": {"300 K": 43, "600 K": 46, "900 K": 50}, "undoped_conductivity_over_relaxation_time_by_axis_1e18_per_ohm_m_s": {"best conducting": {"300 K": 50, "600 K": 54, "900 K": 60}, "second": {"300 K": 47, "600 K": 50, "900 K": 54}, "third": {"300 K": 33, "600 K": 34, "900 K": 35}}, "undoped_carriers_of_each_sign_per_cm3": {"300 K": 4.4e+20, "600 K": 5.3e+20, "900 K": 6.8e+20}, "fermi_level_above_the_conduction_band_bottom_eV": {"300 K": [0.21, 0.21, 0.22, 0.3], "600 K": [0.2, 0.2, 0.21, 0.29], "900 K": [0.18, 0.18, 0.19, 0.27]}, "conductivity_mass_in_electron_masses": {"300 K": [0.54, 0.54, 0.56, 0.72], "600 K": [0.64, 0.64, 0.65, 0.82], "900 K": [0.79, 0.79, 0.8, 0.96]}, "seebeck_mass_in_electron_masses": {"300 K": [1.2, 1.2, 1.3, 1.6], "600 K": [1.3, 1.3, 1.4, 1.5], "900 K": [1.4, 1.4, 1.4, 1.5]}, "highest_power_factor_over_relaxation_time_1e10_W_per_m_K2_s": {"300 K": 2.7, "600 K": 5.6, "900 K": 6.1}, "doping_at_that_power_factor_per_cm3": {"300 K": 1e+21, "600 K": 1e+21, "900 K": 1e+21}, "seebeck_coefficient_at_that_power_factor_microvolt_per_K": {"300 K": -22, "600 K": -32, "900 K": -33}, "overlap_of_these_bands_eV": 0.41}, "ground_state": {"method": "r²SCAN+rVV10", "program": "dft", "energy_above_hull_meV_per_atom": 64, "magnetic_order": "none"}, "notes_on_the_results": {"notes": ["The undoped crystal's own electrons and holes change the coefficient by 10 μV/K or more up to 10²¹ per cm³ at 300 K, up to 10²¹ at 600 K and up to 10²¹ at 900 K, and the second set's often at heavier doping and lower temperature too. Those values hang on the overlap, and on giving electrons and holes the same relaxation time. r²SCAN can close a real gap. HSE06 gives these bands no gap.", "The bands have an overlap of 0.41 eV, against an overlap of 0.43 eV without spin–orbit coupling. A narrow gap or an overlap can change much with the method, and these results with it.", "Within 0.3 eV of their bottom, the conduction bands have minima at the zone-boundary point k = (0.5, 0.5, −0.5) (one valley), at the zone-boundary point k = (0.5, 0.5, −0.5) (one valley, 0.07 eV higher), at a point near k = (0.23, 0, 0.4) (2 valleys, 0.16 eV higher) and at Γ (one valley, 0.27 eV higher). Here k is in the reciprocal axes of the conventional cell. Valleys with a barrier of under 15 meV between them count as one.", "If the real crystal has a gap, even HSE06 may leave it too narrow or closed, since the structure was relaxed without one, which can move the bonds that set it.", "The undoped values hang on the overlap, and the coefficient above all on the assumption that electrons and holes have the same relaxation time. At 300, 600 and 900 K the two sets disagree even in its sign, so the bands alone don't settle it.", "The highest power factor is sought among the dopings of 10¹⁷ to 10²¹ per cm³ that give the coefficient the carriers' own sign, and leave the Fermi level within 0.5 eV of the overlap. At 300, 600 and 900 K it is still rising at one of those limits. At 300, 600 and 900 K its coefficient is under 100 μV/K in size, so the carriers' own conduction of heat would leave a poor thermoelectric."]}, "run_times": {"this_property": ["r²SCAN single point (10 atoms, 48 k-points): 9 s on 4 vCPUs (AMD EPYC).", "r²SCAN single point (10 atoms, 392 k-points): 13 s on 16 vCPUs (AMD EPYC).", "r²SCAN single point with band energies, 2 runs (10 atoms, 210 k-points): 11 s (bands at 22 k-points) and 15 s (bands at 286 k-points) on 16 vCPUs (AMD EPYC).", "r²SCAN single point with band energies (10 atoms, 210 k-points, bands at 9 k-points): 23 s on 4 vCPUs (AMD EPYC).", "r²SCAN+SOC single point with band energies, 7 runs (10 atoms, 240 k-points): from 37 s (bands at 54 k-points) to 74 s (bands at 131 k-points) on 16 vCPUs (AMD EPYC), summing to 7.5 min.", "BoltzTraP2, band interpolation and Boltzmann transport (10 atoms, 8 bands, 836 irreducible k-points): 25 s on 4 vCPUs (AMD EPYC).", "BoltzTraP2, band interpolation and search for valleys (10 atoms, 8 bands, 836 irreducible k-points): 22 s on 4 vCPUs (AMD EPYC).", "Together these used 2.2 vCPU-hours."]}}